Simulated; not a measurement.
{"formula": "TmRuGe", "space_group": "Pnma", "property": "surface energy and work function", "of": {"face": "(1 0 0)", "termination": "Tm, with Ru at 0.98 Å beneath it as cut"}, "method": {"name": "r²SCAN on a slab", "program": "our DFT code", "known_error": "In our r²SCAN tests, work functions were 0.2 eV too low on average and up to 0.7 (37 faces of 16 crystals), and five elements' mean surface energies within 21% of measurement; compounds' are untested."}, "notes": ["The surface stress is rough: in our test on one face of a metal, it went from 0.8 to 1.9 N/m with the mesh and the thickness.", "The cut parts a slightly buckled plane of atoms, and a face that ends in the whole plane can have very different values.", "The cut breaks 19.2 Tm–Ge (3.01 to 3.03 Å), 19.2 Tm–Ru (2.89 to 3.43 Å), 12.8 Tm–Tm (3.52 to 3.56 Å), 6.4 Ru–Ge (2.51 Å) and 6.4 Ru–Ru (3.19 Å) bonds per nm², for the two new faces together.", "The slab is bare and stoichiometric. A learned potential (PET-OMat) chose its cut and starting positions, from which r²SCAN relaxed it. A reconstruction may have been missed, and no other thickness was tried.", "The remaining notes are on the crystal's structure and ground state.", "Tm is calculated as trivalent, with its 4f electrons held in the core, so their moment and levels are left out. Its PAW file is pslibrary's, regenerated with an added f projector that was set by agreement with VASP."], "caution": "The crystal's structure or ground state is in some doubt; see the notes after the results.", "structure": {"cell": {"a": 6.928, "b": 4.362, "c": 7.151}, "sites": [["Tm", "4c", 0.013, 0.25, 0.1928], ["Ru", "4c", 0.3448, 0.25, 0.9376], ["Ge", "4c", 0.2044, 0.25, 0.6069]], "relaxed_in": "r²SCAN", "starting_structure": "a calculated one from the Materials Project", "slab": {"atoms": 24, "thickness_A": 13.9, "surface_cell": {"a": 4.36, "b": 7.15, "gamma": 90.0}}}, "values": {"surface_energy_J_per_m2": 1.76, "work_function_eV": 2.83, "tensile_surface_stress_averaged_over_directions_N_per_m": 2.0, "outer_atoms_move_out_from_slab_middle_A": {"Tm": -0.22}}, "ground_state": {"method": "r²SCAN", "program": "our DFT code", "energy_above_hull_meV_per_atom": 0, "magnetic_order_without_4f_moments": "none"}, "notes_on_the_results": {"notes": ["The remaining notes are on the crystal's structure and ground state.", "Learned potentials relaxed some other structures of this formula and put them higher, and DFT didn't calculate them, so one may still be lower."]}, "run_times": {"this_property": ["The learned potential PET-OMat, first guess at the structure, which DFT may not use (12 atoms): 8 s on 4 vCPUs (AMD EPYC).", "The learned potential PET-OMat, screening and relaxations of candidate slabs, 3 runs (at most 112 atoms): from 56 s (1 face) to 3.1 min (14 faces) on 16 vCPUs (Intel Xeon), summing to 5.0 min.", "Our DFT code, r²SCAN relaxation in a fixed cell, 3 runs (cell with vacuum): from 74 s (24 atoms, 54 k-points, 7 steps) to 1.8 min (36 atoms, 36 k-points, 6 steps) on 16 vCPUs (Intel Xeon), summing to 4.7 min.", "Our DFT code, r²SCAN single point, 6 runs: from 34 s (12 atoms, 1,040 k-points) to 98 s (36 atoms, 78 k-points, cell with vacuum) on 16 vCPUs (Intel Xeon), summing to 6.3 min.", "Together these used 4.3 vCPU-hours.", "These runs were for 3 cuts of its faces together."]}}